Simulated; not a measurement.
{"formula": "Rb5Ce2Cl12", "space_group": "C2/m", "property": "plasma frequency and Fermi velocity", "method": {"name": "r²SCAN+U (U = 1 eV on Ce)", "program": "The DFT code and BoltzTraP2 26.3.1", "known_error": "In our tests on 28 metals, its plasma frequencies missed the measured ones by 13% in the median and were mostly too high, most of all in the magnets Fe and FeSn, at 1.7 and 2.6 times the measured."}, "notes": ["BoltzTraP2 interpolated the bands from 264 irreducible k-points. The sums over the Fermi surface are at 300 K, without spin–orbit coupling. The plasma frequency is Drude's, unscreened. All electrons are taken to have one mean free path λ, which isn't calculated. Correlations that make electrons heavier are left out.", "These figures depend on the U, and this method can leave a real Mott insulator metallic.", "These are the figures of the magnetic order that is given, and can change much with that order.", "Where Ce's 4f states lie at the Fermi level, their correlation can make the real velocity and plasma frequency far lower.", "The remaining notes are on the crystal's structure and ground state.", "r²SCAN+U can choose the wrong magnetic order, or give one to a crystal that really has none."], "caution": "Some of these results are doubtful; see the notes after them.", "structure": {"cell": {"a": 15.877, "b": 10.019, "c": 8.098, "beta": 102.24}, "sites": [["Rb", "2a", 0, 0, 0], ["Rb", "4i", 0.2485, 0, 0.4967], ["Rb", "4i", 0.363, 0, 0.9827], ["Ce", "4h", 0, 0.2487, 0.5], ["Cl", "4i", 0.0767, 0, 0.6582], ["Cl", "4i", 0.465, 0, 0.6694], ["Cl", "8j", 0.1043, 0.2013, 0.2749], ["Cl", "8j", 0.1527, 0.3022, 0.7177]], "relaxed_in": "r²SCAN+U (U = 1 eV on Ce)", "starting_structure": "a calculated one from the Alexandria database"}, "values": {"plasma_frequency_eV": 0.05, "rms_fermi_velocity_1e5_m_per_s": 0.06, "resistivity_times_mean_free_path_1e-16_ohm_m2": null, "lowest_plasma_frequency_eV": 0.01, "highest_plasma_frequency_eV": 0.09, "resistivity_times_mean_free_path_along_best_axis_1e-16_ohm_m2": 507, "resistivity_times_mean_free_path_along_worst_axis_1e-16_ohm_m2": null, "spin_polarisation_of_current_percent": 100}, "ground_state": {"method": "r²SCAN+U", "program": "dft", "energy_above_hull_meV_per_atom": 58, "magnetic_order": "ferromagnetic", "kind_of_order_is_decided_in_this_method": false}, "notes_on_the_results": {"notes": ["The plasma frequency is 0.09 eV along b, 0.03 along a and 0.01 normal to the ab plane, with a root mean square of 0.05.", "The resistivity times λ is 507 × 10⁻¹⁶ Ω m² along b, 2900 along a and 17000 normal to the ab plane, with a harmonic mean of 1300. A product of over 999 isn't given as a value, since it is only rough, and the k-mesh's noise can make it far too low.", "The mean plasma frequency is 0.05 eV for the majority spin and 0.00 eV for the minority spin, which add in squares. In these sums the two spins have 0.95 and 0.00 states per eV and atom. With one relaxation time, the current's spin polarisation is 100%, in favour of the majority spin.", "A plasma frequency under 0.2 eV may be mostly the k-mesh's noise.", "The remaining notes are on the crystal's structure and ground state.", "The magnetic order is undecided, since the lowest states are too close to rank with confidence.", "The crystal comes out as a metal with its U, which suits insulators: a U favours moments, and an order of charges or orbitals that would open a gap can be missed."]}, "run_times": {"this_property": ["r²SCAN+U single point with band energies, 5 runs (19 atoms, 144 k-points, spin-polarised): from 1.8 min (bands at 40 k-points) to 5.3 min (bands at 320 k-points) on 16 vCPUs (Intel Xeon), summing to 19 min.", "BoltzTraP2, band interpolation and Boltzmann transport, 3 runs (19 atoms, 2 bands): from 3 s (40 irreducible k-points) to 3 s (264 irreducible k-points) on 4 vCPUs (AMD EPYC), summing to 9 s.", "Together these used 5.1 vCPU-hours."]}}